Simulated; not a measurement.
{"formula": "Y2NiPt3Al2", "space_group": "P3m1", "property": "orbital make-up of the electronic states", "method": {"name": "r²SCAN, with Löwdin's projections of the states", "program": "our DFT code", "known_error": "In our tests on 61 crystals, our DFT code and VASP agreed within 0.05 eV on a centre and 1 point on a share nine times in ten, but another choice of orbitals often changes a share by 10 to 60% of itself, and typically moves a centre by 0.1 eV, or by 0.3 for an early metal's d and 0.7 for a metal's p."}, "notes": ["Our DFT code projects the states on free atoms' orbitals, made orthogonal by Löwdin's method, and our own script averages over energy, so counts and shares are approximate.", "A shell's centre is the mean energy of the middle 80% of its filled states, over all its element's atoms, and its marks are the means around their 10% and 90% points. Its count includes its share of the bonds, so a formally empty shell has one too.", "Energies are from the Fermi level, and states are counted down to −12 eV, or −17 for Y 4d and Al 3p. A shell may have gaps between its marks, so its centre is a mean and needn't be a level. Weight in a distant band can pull a mark far out, and the centre too.", "Densities of states are of both spins, and are converged to about 5%, except beside narrow peaks and in dips. Those at the Fermi level are averaged over about 0.1 eV, so beside a steep edge they take in its tail.", "The rest of the states lies in shells that aren't named, such as most elements' outer s, or in no orbital, as between the atoms. Most metals' empty p shells aren't projected on, so their neighbours' counts and shares take in part of that weight.", "The d shell of Y is wide enough to take in part of the neighbours' states, so its weight in the filled states and at the Fermi level can be too high.", "These states are calculated without spin–orbit coupling, which would split Pt 5d."], "values": {"filled_shells": {"Y 4d": {"electrons_per_atom": 2.0, "centre_eV": -2.77, "lower_mark_eV": -6.0, "upper_mark_eV": -0.4}, "Ni 3d": {"electrons_per_atom": 8.9, "centre_eV": -1.49, "lower_mark_eV": -3.0, "upper_mark_eV": -0.9}, "Pt 5d": {"electrons_per_atom": 9.0, "centre_eV": -3.68, "lower_mark_eV": -5.3, "upper_mark_eV": -2.0}, "Al 3p": {"electrons_per_atom": 2.2, "centre_eV": -3.44, "lower_mark_eV": -6.2, "upper_mark_eV": -0.4}}, "states_at_the_fermi_level_per_eV_per_atom": 0.52, "mean_states_per_eV_per_atom_in_ranges_from_the_fermi_level": {"−1.5 to 0 eV": 0.86, "−0.3 to 0 eV": 0.53, "0 to 0.3 eV": 0.53, "0 to 1.5 eV": 0.43}, "shares_at_the_fermi_level_percent": {"Y 4d": 30, "Al 3p": 29, "Pt 5d": 11, "Ni 3d": 10, "the rest": 20}, "states_at_the_fermi_level_per_eV_per_atom_of_its_element": {"Y 4d": 0.62, "Ni 3d": 0.43, "Pt 5d": 0.15, "Al 3p": 0.6}}, "structure": {"cell": {"a": 4.272, "c": 9.193}, "sites": [["Y", "1a", 0, 0, 0], ["Y", "1b", "1/3", "2/3", 0.4925], ["Ni", "1a", 0, 0, 0.3172], ["Pt", "1a", 0, 0, 0.6588], ["Pt", "1b", "1/3", "2/3", 0.179], ["Pt", "1b", "1/3", "2/3", 0.8266], ["Al", "1c", "2/3", "1/3", 0.248], ["Al", "1c", "2/3", "1/3", 0.7446]], "relaxed_in": "r²SCAN", "starting_structure": "a calculated one from the Open Quantum Materials Database"}, "ground_state": {"method": "r²SCAN", "program": "our DFT code", "energy_above_hull_meV_per_atom": 58, "magnetic_order": "none"}, "notes_on_the_results": {"notes": ["Within 1.5 eV of the Fermi level the density of states, per eV and atom and averaged over about 0.1 eV, is highest (2.24) at −1.25 eV. It stays above half of that from −1.48 to −1.07 eV. Within 1.5 eV of the Fermi level it is lowest (0.22) at +0.75 eV."]}, "run_times": {"this_property": ["Our DFT code, r²SCAN single point with density of states (8 atoms, 400 k-points, 2,268-point k-mesh for the density of states): 24 s on 16 vCPUs (AMD EPYC)."]}}